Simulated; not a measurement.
{"series": "W(110) | about 7.5 F atoms per nm² | another conductor", "what_changes": "that conductor, and with it the match of the lattices", "about": "These values are gathered from the members' own records, and the series may have further members that aren't given here. A pair of members is compared in the methods that have both. The methods disagree on it if two put it in opposite orders, each by more than any stated margin, and it's otherwise too close to tell if one is within that margin. Signs are counted likewise. A percentage is null where the mean size is within the margin. Agreement between methods doesn't show that they're right.", "quantities": [{"quantity": "the specific resistance at 300 K, in fΩ m²", "methods_and_checks": ["Landauer transmission at zero bias between perfect leads, by plane-wave DFT, with every method on one structure. The value is 1/G − (1/G₁ + 1/G₂)/2, where G₁ and G₂ are the ballistic conductances of the two leads alone. A join with foreign atoms is in the lowest form that was found with the conductors' faces free to rearrange, and not as a process would leave it. Leads of one conductor are aligned or twinned, so their clean join has no ordinary grain boundary and little or no resistance, whereas two conductors' has its own. Its values can differ twofold between nearly tied forms, or between repeats. This method missed its lab check. On sharp joins of 27 pairs of elemental metals, the main method differed from the resistances measured in cold, mostly sputtered multilayers by a factor of 1.8 on average, with 16 too high, and several off by over threefold. A magnet counted by a quarter of the sum of its two spins' resistances. Without the 4 pairs that mix most in those samples the mean factor was 1.6. Where two pairs' measurements differ by over 75%, it ordered them rightly 83% of the time. Through a layer of h-BN it was many orders of magnitude under the one measurement, whose transferred sheet may not have been in clean contact. We found no usable measurement for a conducting liner, a residue or a compound's join."], "members": [{"member": "Cu(111)", "note": "It has 7.0 per nm². 14:18 cells of W:Cu, with their closest rows 6° apart and strains of up to 1.3%. From the bottom up, the repeat's layers of atoms around the F are 14 W / 13 W / 10 Cu + 6 F (over 1.1 Å) / 1 F / 18 Cu / 18 Cu, with 2.2, 2.0, 1.1, 1.2 and 2.1 Å between their mean heights. The plane there that the fewest bonds between the leads' atoms cross has 84% as many as in the lower crystal, counting a bond as fading from 2.82 to 3.15 Å. Other forms, in r²SCAN: 2.27 (0.02 J/m² higher) and 2.82 (0.03 J/m² higher).", "r²SCAN": 2.19, "PBEsol": 2.02, "LAK": 2.39, "PBEsol+SOC": 2.24}, {"member": "Mo(110)", "note": "It has 7.1 per nm². 8:8 cells of Mo:W, with their closest rows 0° apart and strains of up to 0.3%. From the bottom up, the repeat's layers of atoms around the F are 8 Mo / 8 Mo / 2 F / 6 Mo + 2 F / 8 W / 8 W, with 2.2, 1.3, 1.2, 2.2 and 2.2 Å between their mean heights. The plane there that the fewest bonds between the leads' atoms cross has 67% as many as in the lower crystal, counting a bond as fading from 2.82 to 3.15 Å. Other forms, in r²SCAN: 1.23 (0.02 J/m² higher) and 1.12 (0.04 J/m² higher).", "r²SCAN": 1.28, "PBEsol": 1.14, "LAK": 1.47, "PBEsol+SOC": 1.29}, {"member": "W(110)", "note": "It has 7.0 per nm². From the bottom up, the repeat's layers of atoms around the F are 8 W / 7 W / 2 F / 1 F / 7 W + 1 F / 8 W, with 2.2, 0.7, 0.7, 1.0 and 2.2 Å between their mean heights. The plane there that the fewest bonds between the leads' atoms cross has 73% as many as in the lower crystal, counting a bond as fading from 2.83 to 3.16 Å. Other forms, in r²SCAN: 1.33 (0.01 J/m² higher) and 1.41 (0.11 J/m² higher)."}]}, {"quantity": "the least work of separation that was found, with the foreign atoms free to take either face, in J/m²", "methods_and_checks": ["Plane-wave DFT, at 0 K, with the other methods as single points. A join with foreign atoms is in the lowest form that was found with the conductors' faces free to rearrange, and not as a process would leave it. Leads of one conductor are aligned or twinned, so their clean join has no ordinary grain boundary and little or no resistance, whereas two conductors' has its own. Its values can differ twofold between nearly tied forms, or between repeats. The work of separation is the least that was found for a cut at the join, with the foreign atoms free to take any place on either face, so a fast crack may need more. The leads' atoms only relax after each such move, though that can rebuild a face. None comes from or goes to the bulk on parting, so the faces keep any vacancies of the join. Works of adhesion missed our lab check, on 12 similar pairs, nearly all with Cu. Clean cells at 0 K differed from the measurements, most of which were made hot, by 99% of their size on average (10 too high)."], "members": [{"member": "Cu(111)", "note": "It has 7.0 per nm². 14:18 cells of W:Cu, with their closest rows 6° apart and strains of up to 1.3%. From the bottom up, the repeat's layers of atoms around the F are 14 W / 13 W / 10 Cu + 6 F (over 1.1 Å) / 1 F / 18 Cu / 18 Cu, with 2.2, 2.0, 1.1, 1.2 and 2.1 Å between their mean heights. The plane there that the fewest bonds between the leads' atoms cross has 84% as many as in the lower crystal, counting a bond as fading from 2.82 to 3.15 Å. On parting, 1 Cu of the leads moved by over 1 Å (up to 1.0), and the work includes whatever that rebuilding gains.", "r²SCAN": 1.89, "PBEsol": 1.92, "RPBE": 1.11}, {"member": "Mo(110)", "note": "It has 7.1 per nm². 8:8 cells of Mo:W, with their closest rows 0° apart and strains of up to 0.3%. From the bottom up, the repeat's layers of atoms around the F are 8 Mo / 8 Mo / 2 F / 6 Mo + 2 F / 8 W / 8 W, with 2.2, 1.3, 1.2, 2.2 and 2.2 Å between their mean heights. The plane there that the fewest bonds between the leads' atoms cross has 67% as many as in the lower crystal, counting a bond as fading from 2.82 to 3.15 Å.", "r²SCAN": 2.34, "PBEsol": 2.48, "RPBE": 1.52}, {"member": "W(110)", "note": "It has 7.0 per nm². From the bottom up, the repeat's layers of atoms around the F are 8 W / 7 W / 2 F / 1 F / 7 W + 1 F / 8 W, with 2.2, 0.7, 0.7, 1.0 and 2.2 Å between their mean heights. The plane there that the fewest bonds between the leads' atoms cross has 73% as many as in the lower crystal, counting a bond as fading from 2.83 to 3.16 Å. On parting, 1 W of the leads moved by over 1 Å (up to 3.0), and the work includes whatever that rebuilding gains.", "r²SCAN": 3.25, "PBEsol": 3.36, "RPBE": 2.28}], "agreement": {"margin": 0.05, "all methods": {"on_each_member's_sign": {"agree": 3, "disagree": 0}, "on_each_pair's_order": {"agree": 3, "disagree": 0}}, "PBEsol against r²SCAN": {"on_each_member's_sign": {"agree": 3, "disagree": 0}, "on_each_pair's_order": {"agree": 3, "disagree": 0}, "mean_difference": 0.0933, "mean_absolute_difference_as_percent_of_the_mean_size": 3.7, "mean_absolute_difference_in_changes_between_members_as_percent_of_their_mean_size": 8.1}, "RPBE against r²SCAN": {"on_each_member's_sign": {"agree": 3, "disagree": 0}, "on_each_pair's_order": {"agree": 3, "disagree": 0}, "mean_difference": -0.857, "mean_absolute_difference_as_percent_of_the_mean_size": 34.4, "mean_absolute_difference_in_changes_between_members_as_percent_of_their_mean_size": 14.0}}}]}